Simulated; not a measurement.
{"formula": "C4H6O3S2", "space_group": "P2_1/c", "property": "orbital make-up of the electronic states", "method": {"name": "r²SCAN+rVV10, with Löwdin's projections of the states", "program": "our DFT code", "known_error": "In our tests on 61 crystals, our DFT code and VASP agreed within 0.05 eV on a centre and 1 point on a share nine times in ten, but another choice of orbitals often changes a share by 10 to 60% of itself, and typically moves a centre by 0.1 eV, or by 0.3 for an early metal's d and 0.7 for a metal's p."}, "notes": ["Our DFT code projects the states on free atoms' orbitals, made orthogonal by Löwdin's method, and our own script averages over energy, so counts and shares are approximate.", "A shell's centre is the mean energy of the middle 80% of its filled states, over all its element's atoms, and its marks are the means around their 10% and 90% points. Its count includes its share of the bonds, so a formally empty shell has one too.", "What a shell has below the lowest energy that is counted, as in the 2s bands of N, O and F, is left out, so its count can be short.", "Energies are from the valence-band top, and states are counted down to −12 eV. A shell may have gaps between its marks, so its centre is a mean and needn't be a level. Weight in a distant band can pull a mark far out, and the centre too.", "The shares of the highest filled and the lowest empty state are means over any states that are degenerate with them. Those within 0.3 eV can differ, since a flatter band nearby can outweigh that state.", "The rest of the states lies in shells that aren't named, such as most elements' outer s, or in no orbital, as between the atoms.", "The remaining notes are on the crystal's structure and ground state.", "In a crystal of molecules, the gap in r²SCAN+rVV10 was typically 35 to 45% narrower than by G₀W₀ in our tests."], "values": {"filled_shells": {"C 2p": {"electrons_per_atom": 2.4, "centre_eV": -5.74, "lower_mark_eV": -8.3, "upper_mark_eV": -3.1}, "H 1s": {"electrons_per_atom": 0.6, "centre_eV": -5.84, "lower_mark_eV": -9.7, "upper_mark_eV": -3.1}, "O 2p": {"electrons_per_atom": 4.4, "centre_eV": -4.79, "lower_mark_eV": -8.7, "upper_mark_eV": -1.8}, "S 3p": {"electrons_per_atom": 4.0, "centre_eV": -2.05, "lower_mark_eV": -6.3, "upper_mark_eV": -0.1}}, "shares_within_0.3_eV_of_the_valence_band_top_percent": {"S 3p": 91, "O 2p": 3, "C 2p": 3, "H 1s": 1, "the rest": 2}, "shares_within_0.3_eV_of_the_conduction_band_bottom_percent": {"C 2p": 47, "S 3p": 32, "O 2p": 11, "H 1s": 2, "the rest": 8}, "shares_of_the_highest_filled_state_percent": {"S 3p": 92, "O 2p": 4, "C 2p": 2, "the rest": 2}, "shares_of_the_lowest_empty_state_percent": {"C 2p": 46, "S 3p": 32, "O 2p": 11, "H 1s": 3, "the rest": 8}}, "structure": {"cell": {"a": 6.947, "b": 10.56, "c": 8.982, "beta": 93.19}, "sites": [["C", "4e", 0.0452, 0.2305, 0.1183], ["C", "4e", 0.2482, 0.6652, 0.7303], ["C", "4e", 0.2958, 0.1341, 0.9889], ["C", "4e", 0.3546, 0.5932, 0.8545], ["H", "4e", 0.133, 0.6053, 0.6815], ["H", "4e", 0.2817, 0.2044, 0.9002], ["H", "4e", 0.3185, 0.0402, 0.9433], ["H", "4e", 0.3465, 0.686, 0.6424], ["H", "4e", 0.412, 0.1604, 0.0694], ["H", "4e", 0.4931, 0.06, 0.3943], ["O", "4e", 0.1176, 0.3752, 0.5628], ["O", "4e", 0.3813, 0.6337, 0.9818], ["O", "4e", 0.4179, 0.0162, 0.3092], ["S", "4e", 0.1272, 0.1254, 0.6009], ["S", "4e", 0.155, 0.6848, 0.2836]], "relaxed_in": "r²SCAN+rVV10", "starting_structure": "a measured one from the Crystallography Open Database"}, "ground_state": {"method": "r²SCAN+rVV10", "program": "our DFT code", "energy_above_hull_meV_per_atom": 212, "magnetic_order": "none"}, "notes_on_the_results": {"notes": ["The remaining notes are on the crystal's structure and ground state.", "Its volume ends 5% smaller than in the measured structure from which it began. The calculation leaves out thermal and zero-point expansion."]}, "run_times": {"this_property": ["Our DFT code, r²SCAN+rVV10 single point with density of states (60 atoms, 36 k-points, 336-point k-mesh for the density of states): 1.7 min on 16 vCPUs (AMD EPYC)."]}}